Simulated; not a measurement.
{"material": "amorphous HfO₂", "defect": "electrons trapped by the film itself, singly and as a closed-shell pair", "method": "These results are calculated by density functional theory, in the hybrid HSE06 unless a key names another functional. The film is modelled by 6 periodic cells, with no surface, which were chosen from 12 for a low energy and a wide gap. First the learned potential PET-MAD-S 1.6 quenched them from the melt at about 70 K/ps, with springs to keep hot anions from pairing. r²SCAN then aged each by keeping whichever of over 100 local disturbances lowered it, and r²SCAN+rVV10 relaxed it to zero stress. Plain r²SCAN then relaxed its atoms once more. Each site is one cell, with the deepest trap that was found in it at each charge. A pair can lie elsewhere than a single carrier, or switch several bonds, so U needn't be one trap's. Our plane-wave PAW DFT code relaxed each charge at fixed volume and spin, first in r²SCAN (500 eV) from distorted starts and from the neighbouring charges' structures, and then in HSE06 (450 eV) from the best of those, at Γ. Spin–orbit coupling and zero-point motion are left out. Charged cells have Kumagai and Oba's correction, and vertical levels that of Gake et al., both in our own code, with the film's dielectric constants from perturbation theory in r²SCAN, at Γ in one to three of its cells.", "known_error": "In our tests, mostly on vacancies, H and main-group guests in oxides and nitrides, a site's thermodynamic level in HSE06 moved by 0.05 eV in VASP at the same structures (root mean square), by 0.2 in a cell four times as large, and by 0.2 with 60% more starts, which moved a mean of six sites by 0.1. Most hardly moved, and a few by 1 eV or more. Those starts moved HSE06's vertical levels by 0.4 eV, and formation energies in both HSE06 and r²SCAN by 0.2, apart from two sites in Si₃N₄. Where we compared them, HSE06's gaps of such cells lay from about 1.5 eV under measured ones (SiO₂ and AlN) to about 1 over (Nb₂O₅), so whether a level near an edge is in a real film's gap isn't settled.", "check_against_measurements": "In HSE06, eleven vertical levels in amorphous oxides were 0.9 eV from measured absorption, photoemission and detrapping energies (root mean square), which misses our bar of 0.6, though an absorption also has the attraction that these leave out. The error in a change was 1.2 eV, against 2.1 for predicting none. HSE06's thermodynamic levels in two silicate glasses failed against redox potentials in melts: under 80% of pairs were in order, and changes were worse than predicting none. A melt compensates each charge and these cells don't, and the errors follow the defect's charge, by about 1 eV for each unit.", "definitions": "A level is the Fermi level at which two relaxed charges are equal in energy, whatever barrier lies between them. A vertical level keeps the atoms of its first charge, and has no attraction between electron and hole. Each method's edges are its own highest filled and lowest empty levels of the same cell with nothing added. They can be tail states, and they and the film's own traps can lie on the miscoordinated atoms that a fast quench leaves. U is the level at which a charge gains an electron less that at which it loses one. A carrier counts as spread if under about half of it lies in a sphere of 15 atoms' volume. So small a cell can't hold a shallow, hydrogen-like state. A state with no unpaired electron is spin-restricted. Each method has its own state of each charge, which is the lowest that it found, except that one with a spread carrier has to be 0.7 eV lower to count. Charges that weren't tried can be lower, as the film itself can trap further carriers. A bond is any contact within 0.45 Å of the covalent radii's sum that no third atom bridges at over 80°.", "charges_tried": ["0", "−1", "−2"], "sites": 5, "further_sites_left_out_as_their_cells_began_to_crystallise_in_the_search": ["site 2 of 6"], "levels": [{"charges": "0/−1", "above_valence_edge_in_hse06_ev": {"mean": 5.04, "standard_deviation": 0.13, "sites": 5}, "below_conduction_edge_in_hse06_ev": {"mean": 0.61, "standard_deviation": 0.06, "sites": 5}, "above_valence_edge_by_site_in_hse06_ev": [5.09, 5.2, 4.85, 5.09, 4.99], "above_valence_edge_in_r2scan_ev": {"mean": 4.19, "standard_deviation": 0.12, "sites": 5}}, {"charges": "−1/−2", "above_valence_edge_in_hse06_ev": {"mean": 4.87, "standard_deviation": 0.27, "sites": 5}, "below_conduction_edge_in_hse06_ev": {"mean": 0.78, "standard_deviation": 0.32, "sites": 5}, "above_valence_edge_by_site_in_hse06_ev": [5.11, 4.9, 5.15, 4.52, 4.69], "above_valence_edge_in_r2scan_ev": {"mean": 4.08, "standard_deviation": 0.24, "sites": 5}}, {"charges": "0/−2", "above_valence_edge_in_hse06_ev": {"mean": 4.96, "standard_deviation": 0.13, "sites": 5}, "below_conduction_edge_in_hse06_ev": {"mean": 0.69, "standard_deviation": 0.16, "sites": 5}, "above_valence_edge_by_site_in_hse06_ev": [5.1, 5.05, 5.0, 4.81, 4.84], "above_valence_edge_in_r2scan_ev": {"mean": 4.14, "standard_deviation": 0.1, "sites": 5}}], "vertical_levels": [{"from_charge": "−1", "to_charge": "0", "above_valence_edge_in_hse06_ev": {"mean": 3.76, "standard_deviation": 0.14, "sites": 5}, "below_conduction_edge_in_hse06_ev": {"mean": 1.89, "standard_deviation": 0.12, "sites": 5}, "above_valence_edge_by_site_in_hse06_ev": [3.91, 3.74, 3.55, 3.88, 3.72]}, {"from_charge": "−1", "to_charge": "−2", "above_valence_edge_in_hse06_ev": {"mean": 5.87, "standard_deviation": 0.11, "sites": 4}, "below_conduction_edge_in_hse06_ev": {"mean": -0.23, "standard_deviation": 0.14, "sites": 4}, "above_valence_edge_by_site_in_hse06_ev": [5.87, 5.92, 5.97, null, 5.71], "notes_on_hse06": ["At 4 of the 5 sites it lies within the conduction band.", "At 1 of the 5 sites there is no value, as a carrier lay away from the defect, the orbital nearest the gap wasn't the defect's, the changed state wasn't found on it, or a calculation failed. The mean leaves such sites out."]}, {"from_charge": "−2", "to_charge": "−1", "above_valence_edge_in_hse06_ev": {"mean": 3.82, "standard_deviation": 0.36, "sites": 5}, "below_conduction_edge_in_hse06_ev": {"mean": 1.83, "standard_deviation": 0.42, "sites": 5}, "above_valence_edge_by_site_in_hse06_ev": [4.19, 3.71, 4.18, 3.36, 3.66]}], "u_by_charge_in_hse06_ev": {"−1": {"mean": -0.17, "standard_deviation": 0.34, "sites": 5}}, "states_in_hse06": [{"charge": "0", "sites_where_it_is_the_lowest_of_the_charges_tried_somewhere_in_the_gap": 5, "sites_by_unpaired_electrons": {"0": 5}}, {"charge": "−1", "sites_by_where_its_carriers_lie": {"bound": 5}, "sites_where_it_is_the_lowest_of_the_charges_tried_somewhere_in_the_gap": 2, "sites_by_unpaired_electrons": {"1": 5}, "sites_by_element_with_most_spin": {"Hf": 5}}, {"charge": "−2", "sites_by_where_its_carriers_lie": {"bound": 5}, "sites_where_it_is_the_lowest_of_the_charges_tried_somewhere_in_the_gap": 5, "sites_by_unpaired_electrons": {"0": 5}}], "film": {"cells": 6, "atoms_in_a_cell": {"Hf": 36, "O": 72}, "atoms_of_all_its_cells_by_number_of_bonds_in_r2scan": {"Hf": {"5": 4, "6": 77, "7": 113, "8": 20, "9": 2}, "O": {"2": 9, "3": 265, "4": 152, "5": 6}}, "density_in_r2scan_rvv10_g_per_cm3": 9.64, "static_dielectric_constant_in_r2scan": 19.14, "electronic_dielectric_constant_in_r2scan": 4.52, "gap_in_hse06_ev": 5.62, "gap_in_r2scan_ev": 4.49}, "run_times": ["a batch of r²SCAN relaxations in our DFT code, 64 runs (108 atoms): 14 to 863 s each on 16 vCPUs (AMD EPYC).", "a batch of HSE06 relaxations in our DFT code, 24 runs (108 atoms): 57 to 3,415 s each on 16 vCPUs (AMD EPYC, Intel Xeon).", "a batch of HSE06 single points in our DFT code, 6 runs (108 atoms): 146 to 351 s each on 16 vCPUs (AMD EPYC)."]}